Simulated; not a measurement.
{"formula": "Ti2FeNiIr2Ga2", "space_group": "P-4m2", "property": "Bader charges", "method": {"name": "r²SCAN, with Bader's analysis of the density", "program": "our DFT code", "known_error": "In our tests on over 100 crystals, our DFT code's and VASP's mean charges of an element differed by 0.01 e in the median, and by about 0.3 e at most, in perchlorates, where our DFT code's match a calculation with all the electrons."}, "notes": ["Sites are numbered by element in the order of the structure's list, and are given only where an element's atoms differ by 0.05 e or more.", "A Bader charge is not an oxidation state: in a salt it's usually smaller, and in an alloy it also counts how the atoms share the space.", "Our own script averages the atoms' charges, and gives any maximum of the density on a bond between two like atoms of a non-metal or metalloid to those atoms.", "Electrons between the atoms, as in an electride, count as an atom's unless the density has a maximum there.", "The values leave out spin–orbit coupling.", "The remaining notes are on the crystal's structure and ground state.", "r²SCAN puts the magnetic metals Cr, Fe and Co too low in energy beside many of their compounds, so one that has been made can seem unstable, most of all where that element is among its competing phases.", "r²SCAN can give a metal moments that are too large, or that the real one lacks, and can choose the wrong order."], "values": {"mean_charges_e": {"Ti": 1.48, "Fe": -0.1, "Ni": -0.31, "Ir": -1.64, "Ga": 0.37}, "charges_of_unlike_sites_e": {"Ir1": -1.67, "Ir2": -1.62}, "mean_basin_volumes_Å3": {"Ti": 9.0, "Fe": 12.4, "Ni": 12.7, "Ir": 20.8, "Ga": 11.8}}, "structure": {"cell": {"a": 4.278, "c": 5.915}, "sites": [["Ti", "2g", 0, 0.5, 0.2466], ["Fe", "1a", 0, 0, 0], ["Ni", "1c", 0.5, 0.5, 0.5], ["Ir", "1b", 0.5, 0.5, 0], ["Ir", "1d", 0, 0, 0.5], ["Ga", "2g", 0, 0.5, 0.7501]], "relaxed_in": "r²SCAN", "starting_structure": "a calculated one from the Open Quantum Materials Database"}, "ground_state": {"method": "r²SCAN", "program": "our DFT code", "energy_above_hull_meV_per_atom": 31, "magnetic_order": "antiferromagnetic"}, "run_times": {"this_property": ["Our DFT code, r²SCAN single point with Bader charges (16 atoms, 432 k-points, spin-polarised): 1.9 min on 16 vCPUs (AMD EPYC)."]}}